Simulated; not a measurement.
{"formula": "Cu3Ti8S16", "space_group": "C2/m", "property": "plasma frequency and Fermi velocity", "method": {"name": "r²SCAN", "program": "The DFT code and BoltzTraP2 26.3.1", "known_error": "In our tests on 28 metals, its plasma frequencies missed the measured ones by 13% in the median and were mostly too high, most of all in the magnets Fe and FeSn, at 1.7 and 2.6 times the measured."}, "notes": ["BoltzTraP2 interpolated the bands from 15240 irreducible k-points. The sums over the Fermi surface are at 300 K, without spin–orbit coupling. The plasma frequency is Drude's, unscreened. All electrons are taken to have one mean free path λ, which isn't calculated. Correlations that make electrons heavier are left out."], "values": {"plasma_frequency_eV": 2.24, "rms_fermi_velocity_1e5_m_per_s": 2.83, "resistivity_times_mean_free_path_1e-16_ohm_m2": 30.0, "lowest_plasma_frequency_eV": 1.42, "highest_plasma_frequency_eV": 2.66, "resistivity_times_mean_free_path_along_best_axis_1e-16_ohm_m2": 21.2, "resistivity_times_mean_free_path_along_worst_axis_1e-16_ohm_m2": 69.4}, "structure": {"cell": {"a": 11.694, "b": 13.673, "c": 5.909, "beta": 90.24}, "sites": [["Cu", "2a", 0, 0, 0], ["Cu", "4h", 0, 0.366, 0.5], ["Ti", "4e", 0.25, 0.25, 0], ["Ti", "4i", 0.2549, 0, 0.0043], ["Ti", "8j", 0.2467, 0.1251, 0.4996], ["S", "4i", 0.1265, 0, 0.3327], ["S", "4i", 0.3743, 0, 0.6672], ["S", "8j", 0.1285, 0.1242, 0.8346], ["S", "8j", 0.1275, 0.2498, 0.3315], ["S", "8j", 0.1265, 0.3737, 0.831]], "relaxed_in": "r²SCAN", "starting_structure": "a calculated one from the Materials Project"}, "ground_state": {"method": "r²SCAN", "program": "dft", "energy_above_hull_meV_per_atom": 39, "magnetic_order": "none"}, "notes_on_the_results": {"notes": ["The plasma frequency is 2.66 eV along c, 2.45 along b and 1.42 along a, with a root mean square of 2.24. On their own k-mesh, these sums have 0.42 states per eV and atom at the Fermi level.", "The resistivity times λ is 21.2 × 10⁻¹⁶ Ω m² along c, 26.1 along b and 69.4 along a, with a harmonic mean of 30.0."]}, "run_times": {"this_property": ["r²SCAN single point with band energies, 46 runs (27 atoms, 120 k-points): from 32 s (bands at 51 k-points) to 7.2 min (bands at 726 k-points) on 16 vCPUs, summing to 1.9 h.", "BoltzTraP2, band interpolation and Boltzmann transport, 5 runs (27 atoms, 9 bands): from 3 s (51 irreducible k-points) to 41 s (2,593 irreducible k-points) on 4 vCPUs (AMD EPYC), summing to 58 s.", "BoltzTraP2, band interpolation and Boltzmann transport, 2 runs (27 atoms, 9 bands): 2.8 min (7,163 irreducible k-points) and 12 min (15,240 irreducible k-points) on 32 vCPUs.", "Together these used 38 vCPU-hours."]}}